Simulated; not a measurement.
{"formula": "C4H12FNO4Os", "space_group": "Aem2", "property": "Mössbauer parameters", "of": {"nucleus": "189Os"}, "method": {"name": "r²SCAN+rVV10", "program": "dft", "known_error": "These runs use's own PAW data, which differ from the ground state's."}, "notes": ["The parameters are for atoms at rest. Velocities are for the γ ray of 36.2 keV. The coupling is eQVzz, for the ground level's tabulated quadrupole moment Q of +860 mb (Stone, IAEA, INDC(NDS)-0833, 2021).", "The isomer shift is against a source of ¹⁸⁹Ir, from the density at the nucleus by a straight line that is fitted to the measured shifts of 5 sites. So few sites, none of them in an alloy, make the known error itself unsure, and three of them are complex ions, which we calculated in salts of our own choice. We haven't compared this nucleus's calculated couplings with measured ones.", "Spin–orbit coupling is left out, which can move the gradients at and beside Os. In our tests it moved some heavy elements' by next to nothing, and Bi's in Bi₂Se₃ by over half.", "The remaining notes are on the crystal's structure and ground state.", "In a crystal of molecules, the gap in r²SCAN+rVV10 was typically 35 to 45% narrower than by G₀W₀ in our tests."], "caution": "The crystal's structure or ground state is in some doubt; see the notes after the results.", "values": {"sites": {"Os": {"isomer_shift_mm_per_s": -3.4, "quadrupole_coupling_mm_per_s": 5.62, "Vzz_1e21_V_per_m2": 7.88, "asymmetry": 0.45, "Vzz_axis": "towards a neighbouring O"}}}, "structure": {"cell": {"a": 6.887, "b": 11.395, "c": 10.643}, "sites": [["N", "4a", 0, 0, -0.0072], ["H", "8d", -0.0756, 0.1256, 0.3566], ["H", "8d", -0.0129, 0.1318, 0.6327], ["H", "8d", 0.258, 0.0971, 0.9727], ["H", "8d", 0.2133, -0.0083, 0.8513], ["H", "8d", 0.2066, 0.0472, 0.6291], ["H", "8d", 0.1627, 0.1546, 0.5107], ["Os", "4c", 0.4491, 0.25, 0.2612], ["C", "8d", 0.1484, 0.0582, 0.9117], ["C", "8d", 0.096, 0.0905, 0.5729], ["O", "4c", 0.3064, 0.25, 0.7301], ["O", "4c", 0.4568, 0.25, 0.4226], ["O", "8d", 0.3846, 0.1209, 0.1893], ["F", "4c", 0.1499, 0.25, 0.3003]], "relaxed_in": "r²SCAN+rVV10", "starting_structure": "a measured one from the Crystallography Open Database"}, "ground_state": {"method": "r²SCAN+rVV10", "program": "dft", "energy_above_hull_meV_per_atom": 310, "magnetic_order": "none"}, "notes_on_the_results": {"notes": ["By Löwdin's projections in the DFT code, Os's d orbitals hold 5.37 electrons, and dxy + dx²−y² − (dxz + dyz)/2 − dz² is +0.05, with z along the axis of Vzz. These counts move charge from anions to cations, so they compare only between sites with like neighbours, and to about 0.03 electron. A positive imbalance makes Vzz more positive, but uneven p orbitals, which aren't counted, often outweigh it.", "The remaining notes are on the crystal's structure and ground state.", "The crystal's relaxation moved far from the starting structure."]}, "run_times": {"this_property": ["r²SCAN+rVV10 single point with electric field gradients (46 atoms, 96 k-points): 79 s on 4 vCPUs (Intel Xeon).", "r²SCAN+rVV10 single point (46 atoms, 96 k-points): 41 s on 16 vCPUs (Intel Xeon).", "Together these used 16 vCPU-minutes."]}}